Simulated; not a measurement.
{"material": "amorphous Si₅₂Al₂₅B₂₃ oxide", "family": "silicate glasses and oxynitrides", "design": {"base": "Si", "second": "B", "second_percent": 23, "third": "Al", "third_percent": 25, "fourth": null, "fourth_percent": 0, "nitrogen": 0}, "nominal_atomic_percent": {"Al": 9.06, "B": 8.33, "O": 63.77, "Si": 18.84}, "method": "One cell of this glass, which learned potentials quenched from the melt and DFT then relaxed. One cell's values scatter about the glass's. Springs kept the hot anions from pairing. So fast a quench leaves more disorder than a real glass has, and the composition may really crystallise or unmix. VASP then calculated the cells in r²SCAN+rVV10 at one k-point, without spin. A cell counts as relaxed if no force is over 0.15 eV/Å. A learned potential proposes how the ions follow a strain or a field, and directions in which it slides are pinned. That can leave one cell's modulus a fifth too high. The moduli are Voigt's averages, an upper bound. Neighbours are counted within 1.32 times the cation's usual distance to its three nearest anions, and their means are over the cations. The mean bond length averages each kind of bond's median. The formation energy is from the elements' crystals and molecules, whose runs had their own cutoff and k-meshes, with no correction. The electrons' responses are plain r²SCAN's. The spectrum is of independent electrons on a finer mesh, with the empty bands raised by HSE06's shift. Tauc's line is fitted where α is 30,000 to 200,000 per cm, and no gap is given where it ends well below the cells' lowest transitions. The index is at 633 nm, from ε∞ in a finite field, with that spectrum's dispersion.", "check_against_measurements": {"summary": "Against measurements on dense films and bulk glasses of oxides and oxynitrides, this method's mean error, and its root-mean-square error in a change, were: density 1% low and 5% (45 cases); Young's modulus 18% low and 21% (29 cases); index 1% high and 3% (34 cases); dielectric constant κ 3% low and 37% (76 cases); Tauc gap 13% low and 23% (31 cases, and 1 with no value). Over amorphous materials of all sorts, they were 1% high and 2% for 50 bond lengths, and 1% high and 13% for 53 coordination numbers. No formation energy or thermal conductivity was compared.", "properties": {"density": {"bar": "met", "least_change_taken_as_resolved": "12%"}, "Young's modulus": {"bar": "missed, with an error in a change of 21% (23% among films), against a bar of 11% and 64% for predicting no change", "least_change_taken_as_resolved": "26%"}, "refractive index": {"bar": "missed, with an error in a change of 4.1% among films, against a bar of 3.5% and 19% for predicting no change", "least_change_taken_as_resolved": "7%"}, "dielectric constant κ": {"bar": "missed, with an error in a change of 37% (45% among films), against a bar of 15% and 90% for predicting no change", "least_change_taken_as_resolved": "57%"}, "Tauc gap": {"bar": "missed, with an error in a change of 23%, against a bar of 9% and 39% for predicting no change", "least_change_taken_as_resolved": "26%"}, "mean bond length": {"bar": "missed, with an error in a change of 2.7% among films, against a bar of 2% and 22% for predicting no change", "least_change_taken_as_resolved": "4%"}, "mean coordination number": {"bar": "missed, with an error in a change of 13% (15% among films), against a bar of 10% and 69% for predicting no change", "least_change_taken_as_resolved": "17%"}}}, "atoms_in_the_cell": {"Al": 9, "B": 9, "O": 65, "Si": 19}, "density_g_per_cm3": 2.232, "youngs_modulus_gpa": 64.278, "mean_coordination": 3.838, "mean_bond_length_angstrom": 1.609, "formation_energy_ev_per_atom": -2.889, "bulk_modulus_gpa": 44.087, "shear_modulus_gpa": 25.568, "failures": [], "structure_from_the_learned_potential": {"cubic_cell_side_angstrom": 11.264, "positions_angstrom": {"Al": [[5.173, 1.491, 8.103], [10.24, 10.669, 4.328], [5.83, 0.666, 1.63], [2.399, 0.203, 9.319], [10.356, 2.933, 1.225], [4.005, 5.001, 4.591], [0.835, 5.332, 1.962], [8.181, 2.105, 7.846], [0.157, 0.859, 10.441]], "B": [[10.264, 1.153, 6.322], [9.295, 3.024, 10.345], [0.46, 1.927, 7.736], [6.45, 9.963, 10.651], [8.793, 0.664, 2.156], [3.03, 5.375, 8.637], [2.644, 0.918, 0.825], [4.816, 0.897, 10.678], [1.244, 4.814, 4.697]], "O": [[7.526, 0.454, 1.843], [5.902, 2.708, 1.588], [2.964, 10.044, 8.053], [8.491, 2.967, 9.325], [2.822, 9.642, 3.345], [4.023, 1.099, 0.635], [1.876, 1.118, 10.96], [10.426, 2.302, 10.706], [6.267, 7.593, 5.821], [10.467, 11.011, 0.052], [11.051, 5.843, 8.068], [2.493, 4.256, 4.758], [4.075, 3.97, 0.119], [5.285, 3.203, 8.164], [7.585, 3.023, 6.534], [6.613, 4.458, 10.881], [1.677, 10.042, 10.084], [6.886, 0.832, 8.058], [0.353, 1.483, 6.446], [0.872, 0.99, 8.746], [0.791, 5.539, 3.675], [5.156, 8.444, 3.593], [0.51, 3.663, 1.616], [4.077, 8.944, 1.23], [2.144, 0.54, 2.006], [5.315, 4.31, 5.867], [4.332, 5.63, 8.269], [9.592, 10.735, 2.545], [1.513, 7.741, 8.647], [4.97, 4.69, 3.167], [7.406, 4.826, 2.033], [3.935, 6.639, 5.108], [5.664, 9.818, 7.938], [7.461, 10.232, 9.785], [3.742, 8.371, 9.923], [8.435, 6.434, 0.104], [5.037, 10.943, 2.76], [8.275, 9.837, 7.288], [10.848, 6.275, 1.164], [4.646, 6.52, 0.193], [0.386, 4.63, 5.798], [2.388, 5.745, 1.279], [9.739, 9.244, 5.18], [10.58, 8.531, 7.636], [9.631, 1.264, 7.543], [4.113, 0.726, 9.44], [9.65, 0.763, 5.207], [5.683, 11.02, 11.2], [4.177, 9.192, 5.886], [6.135, 8.683, 10.935], [4.401, 0.549, 6.837], [10.495, 7.452, 10.042], [2.63, 5.511, 9.925], [0.656, 10.908, 4.072], [9.068, 3.876, 0.218], [0.635, 9.631, 1.815], [9.601, 8.631, 0.913], [5.719, 1.995, 10.454], [2.228, 4.955, 7.642], [6.881, 3.096, 3.994], [0.352, 3.234, 8.111], [9.458, 1.819, 2.137], [8.651, 7.271, 6.674], [7.605, 5.349, 5.163], [6.752, 5.583, 7.571]], "Si": [[11.178, 7.369, 8.594], [4.325, 10.227, 7.081], [6.945, 3.887, 5.396], [4.637, 8.109, 11.251], [7.322, 6.482, 6.309], [4.853, 7.925, 5.097], [10.425, 9.959, 1.254], [5.531, 3.344, 0.044], [0.659, 4.664, 7.363], [2.416, 8.917, 9.218], [7.858, 5.011, 0.492], [1.562, 10.504, 2.851], [3.388, 5.463, 0.113], [7.138, 10.442, 8.209], [6.267, 3.9, 2.734], [4.31, 9.521, 2.736], [9.324, 8.748, 6.629], [9.916, 7.166, 0.268], [5.396, 4.675, 7.548]]}}, "structure_relaxed_by_dft": {"cubic_cell_side_angstrom": 11.25, "positions_angstrom": {"Al": [[5.163, 1.493, 8.078], [10.229, 10.661, 4.314], [5.812, 0.653, 1.621], [2.398, 0.2, 9.313], [10.331, 2.951, 1.229], [3.997, 4.984, 4.593], [0.831, 5.338, 1.968], [8.171, 2.1, 7.84], [0.157, 0.871, 10.434]], "B": [[10.257, 1.153, 6.304], [9.28, 3.029, 10.333], [0.45, 1.926, 7.731], [6.464, 9.936, 10.631], [8.773, 0.673, 2.145], [3.018, 5.377, 8.629], [2.648, 0.915, 0.834], [4.824, 0.887, 10.657], [1.236, 4.798, 4.693]], "O": [[7.512, 0.456, 1.813], [5.893, 2.709, 1.582], [2.964, 10.031, 8.046], [8.482, 2.973, 9.307], [2.817, 9.597, 3.333], [4.032, 1.085, 0.64], [1.876, 1.12, 10.955], [10.407, 2.302, 10.703], [6.25, 7.574, 5.825], [10.455, 10.997, 0.047], [11.023, 5.85, 8.054], [2.486, 4.233, 4.753], [4.062, 3.953, 0.105], [5.262, 3.206, 8.159], [7.577, 3.02, 6.532], [6.6, 4.46, 10.86], [1.697, 10.023, 10.089], [6.875, 0.837, 8.05], [0.36, 1.482, 6.438], [0.876, 0.998, 8.743], [0.781, 5.541, 3.679], [5.15, 8.409, 3.586], [0.507, 3.671, 1.62], [4.084, 8.928, 1.216], [2.145, 0.526, 2.01], [5.312, 4.311, 5.858], [4.32, 5.635, 8.251], [9.579, 10.73, 2.541], [1.518, 7.73, 8.636], [4.955, 4.683, 3.164], [7.393, 4.823, 2.033], [3.915, 6.62, 5.112], [5.653, 9.815, 7.934], [7.475, 10.211, 9.761], [3.76, 8.351, 9.902], [8.422, 6.434, 0.093], [5.038, 10.914, 2.762], [8.263, 9.839, 7.255], [10.83, 6.276, 1.17], [4.653, 6.494, 0.197], [0.374, 4.603, 5.796], [2.386, 5.742, 1.291], [9.744, 9.235, 5.168], [10.564, 8.544, 7.643], [9.623, 1.254, 7.534], [4.108, 0.729, 9.42], [9.639, 0.777, 5.182], [5.685, 10.992, 11.168], [4.17, 9.177, 5.876], [6.156, 8.654, 10.925], [4.393, 0.558, 6.813], [10.493, 7.454, 10.039], [2.623, 5.514, 9.92], [0.662, 10.889, 4.078], [9.049, 3.883, 0.224], [0.628, 9.613, 1.817], [9.574, 8.627, 0.916], [5.725, 1.989, 10.438], [2.208, 4.945, 7.642], [6.864, 3.083, 3.99], [0.322, 3.231, 8.109], [9.442, 1.828, 2.135], [8.645, 7.269, 6.671], [7.601, 5.343, 5.156], [6.751, 5.577, 7.569]], "Si": [[11.166, 7.373, 8.587], [4.318, 10.22, 7.064], [6.939, 3.88, 5.388], [4.654, 8.085, 11.231], [7.319, 6.476, 6.306], [4.839, 7.905, 5.094], [10.406, 9.95, 1.256], [5.523, 3.338, 0.036], [0.639, 4.66, 7.361], [2.43, 8.9, 9.211], [7.838, 5.016, 0.491], [1.565, 10.478, 2.855], [3.382, 5.452, 0.12], [7.133, 10.433, 8.191], [6.251, 3.892, 2.731], [4.311, 9.491, 2.73], [9.318, 8.747, 6.618], [9.899, 7.167, 0.27], [5.389, 4.677, 7.542]]}}, "run_times": ["melt and quench on the learned potential PET-MAD-S 1.6 (with VASP's single points, to correct its pressure), 6 runs (97 to 102 atoms): 2,807 to 11,111 s each on 4 vCPUs (AMD EPYC, Intel Xeon).", "r²SCAN+rVV10 relaxation in VASP, 6 runs (97 to 102 atoms): 293 to 377 s each on 16 vCPUs (AMD EPYC, Intel Xeon).", "r²SCAN response to a field in VASP, 4 runs (97 to 102 atoms): 1,174 to 1,611 s each on 16 vCPUs (AMD EPYC).", "r²SCAN response to a field in VASP (again, by damped steps, as the Born charges had missed their sum rule) (102 atoms): 1,101 s on 16 vCPUs (Intel Xeon).", "r²SCAN+rVV10 force constants in VASP, 4 runs (97 to 102 atoms): 395 to 648 s each on 16 vCPUs (AMD EPYC, Intel Xeon).", "r²SCAN+rVV10 elastic constants in VASP, 6 runs (97 to 102 atoms): 654 to 1,383 s each on 16 vCPUs (AMD EPYC, Intel Xeon).", "HSE06 levels in VASP, 4 runs (97 to 102 atoms): 77 to 162 s each on 16 vCPUs (AMD EPYC, Intel Xeon).", "r²SCAN optical spectrum in VASP, 4 runs (97 to 102 atoms): 360 to 574 s each on 16 vCPUs (AMD EPYC, Intel Xeon)."]}